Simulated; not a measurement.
{"material": "Rh(001) on MgWO₄(010) (wolframite structure)", "family": "metal films on oxides and halides", "design": {"metal": "Rh(001)", "substrate": "MgWO4(010)"}, "interface": "Rh(001) on MgWO₄(010) (wolframite structure)", "metal_structure": "fcc", "model": "A clean film on a clean face, at 0 K. It is strained to a common cell with at least six of its atoms to a layer, and never to a smaller one or a multiple of that, even where the two lattices match, so it usually meets the face at many different sites. The work of adhesion is the work to part them, or twice the metal's surface energy if that is less. The contact angle follows from it by the Young–Dupré equation.", "method": "r²SCAN+rVV10 with PAW at 450 eV, in the DFT code. The learned potential PET-MAD searched for the face's reconstruction and the film's placing, and DFT relaxed the lowest that it found, with the ceramic's lower half held and the film's outer layers rigid. There is no dipole correction. Each material's crystal and surface energy, and an insulator's band edges, were calculated once beforehand, and aren't among this design's timed runs.", "check_against_measurements": {"summary": "The work of adhesion was compared with published wetting, mostly read at second hand (Harding 1970, Ogino 1973, Li 1992, Gladkikh 2015, and others). Nearly all is of liquid drops, whose works were divided by 0.78, the median ratio of the liquids' measured tensions to the calculated surface energies. On 46 pairs, changes were 0.73 J/m² off, against 0.84 for predicting none, but changes of substrate alone were no better than predicting none, and Fe, Co and Ni on silica came out about 1 J/m² too low. So the least change is supported only for a change of metal. A single contact angle, fitted to all pairs, does better, at 0.60. Pairs that reacted in the laboratory were left out, though some are allowed here, such as Ti on MgO. The angle was not scored, and the height and the barrier are unchecked. Three pairs that were found later, on Y₂O₃ and BaTiO₃, were missed by 0.4 to 0.6 J/m², and leave those figures nearly as they are. Only 16 of the listed crystals were compared, so the rest are unchecked, as are films of Sb, Bi and compounds.", "properties": {"work of adhesion": {"bar": "missed, with an error in a change of 0.73 J/m² where at most 0.45 was allowed, and 73% of signs right where 80% were needed", "least_change_taken_as_resolved": "0.8 J/m²"}}, "failed": {"a work of adhesion's change between two substrates": "an error in a change of 0.68 J/m², against a bar of 0.45 and 0.60 for predicting no change"}}, "warnings": ["There is no Hubbard U, and no spin unless the metal is a magnet, so electrons that pass to the oxide's cations are poorly described."], "work_of_adhesion_J_per_m2": 1.0, "work_to_part_J_per_m2": 1.0, "work_to_part_before_sides_relax_J_per_m2": 1.22, "work_to_part_by_PET_MAD_J_per_m2": 0.46, "given_back_as_sides_relax_J_per_m2": {"film": 0.08, "ceramic": 0.13}, "contact_angle_degrees": 132, "metal_surface_energy_J_per_m2": 3.08, "ceramic_surface_energy_mean_of_both_faces_J_per_m2": 0.84, "first_layer_above_highest_ceramic_atom_angstrom": 2.09, "first_layer_to_nearest_ceramic_atom": {"Rh–O": {"least_angstrom": 2.15, "mean_angstrom": 2.52, "film_atoms": 13, "film_atoms_near_the_least": 8, "near_means_within_angstrom": 0.35}, "Rh–Mg": {"least_angstrom": 2.67, "mean_angstrom": 3.15, "film_atoms": 13, "film_atoms_near_the_least": 5, "near_means_within_angstrom": 0.35}, "Rh–W": {"least_angstrom": 3.37, "mean_angstrom": 3.78, "film_atoms": 13, "film_atoms_near_the_least": 4, "near_means_within_angstrom": 0.35}}, "in_the_top_angstrom_of_a_cell_of_the_bare_face": "2 O and 1 Mg", "area_angstrom2": 91.7, "film_principal_strains": [0.0172, -0.0336], "angle_as_laid_between_film_shortest_in_plane_bond_and_face_shortest_repeat_degrees": 35.2, "k_mesh": [3, 3, 1], "electron_barrier_with_HSE06_edges_eV": 1.05, "ceramic_HSE06_gap_on_its_mesh_eV": 4.88, "barrier_range_over_the_middle_atoms_eV": 0.15, "barrier_definition": "The bulk's HSE06 conduction edge, lined up on the electrostatic potential at the slab's middle atoms, less the slab's r²SCAN+rVV10 Fermi level. The range is the span of those atoms' line-ups. That span is between single sites of a thin, relaxed slab, and isn't the mean's error. In 173 test designs the innermost atoms alone moved the mean by at most about 0.25 eV.", "bulk_HSE06_and_r2SCAN_edges_seconds_on_16_CPUs": 31, "crystals": ["MgWO₄ is indexed in P2/c, with a = 4.668 Å, b = 5.663 Å, c = 4.911 Å, β = 90.5°, as DFT relaxed it. It started from the Crystallography Open Database's entry 9013903, which PET-MAD relaxed first."], "structure_relaxed_by_PET_MAD": {"cell_angstrom": [[-0.076, 9.337, 0.0], [-9.821, 0.0, 0.0], [0.0, 0.0, 28.877]], "elements": ["O", "O", "O", "O", "O", "O", "O", "O", "Mg", "Mg", "Mg", "Mg", "W", "W", "W", "W", "O", "O", "O", "O", "O", "O", "O", "O", "O", "O", "O", "O", "O", "O", "O", "O", "W", "W", "W", "W", "Mg", "Mg", "Mg", "Mg", "O", "O", "O", "O", "O", "O", "O", "O", "O", "O", "O", "O", "O", "O", "O", "O", "Mg", "Mg", "Mg", "Mg", "W", "W", "W", "W", "O", "O", "O", "O", "O", "O", "O", "O", "O", "O", "O", "O", "O", "O", "O", "O", "W", "W", "W", "W", "Mg", "Mg", "Mg", "Mg", "O", "O", "O", "O", "O", "O", "O", "O", "Rh", "Rh", "Rh", "Rh", "Rh", "Rh", "Rh", "Rh", "Rh", "Rh", "Rh", "Rh", "Rh", "Rh", "Rh", "Rh", "Rh", "Rh", "Rh", "Rh", "Rh", "Rh", "Rh", "Rh", "Rh", "Rh", "Rh", "Rh", "Rh", "Rh", "Rh", "Rh", "Rh", "Rh", "Rh", "Rh", "Rh", "Rh", "Rh", "Rh", "Rh", "Rh", "Rh", "Rh", "Rh", "Rh", "Rh", "Rh", "Rh", "Rh", "Rh", "Rh"], "positions_angstrom": [[-2.103, 1.219, 5.506], [-7.014, 1.219, 5.506], [-2.141, 5.887, 5.506], [-7.052, 5.887, 5.506], [-0.366, 3.472, 5.5], [-5.276, 3.472, 5.5], [-0.404, 8.141, 5.5], [-5.315, 8.141, 5.5], [-3.67, 0.012, 6.029], [-8.58, 0.012, 6.029], [-3.708, 4.68, 6.029], [-8.618, 4.68, 6.029], [-1.236, 2.351, 6.571], [-6.146, 2.351, 6.571], [-1.274, 7.019, 6.571], [-6.184, 7.019, 6.571], [-4.637, 1.311, 7.076], [-9.547, 1.311, 7.076], [-4.675, 5.98, 7.076], [-9.586, 5.98, 7.076], [-2.75, 3.373, 7.076], [-7.661, 3.373, 7.076], [-2.789, 8.041, 7.076], [-7.699, 8.041, 7.076], [-0.32, 3.356, 8.261], [-5.231, 3.356, 8.261], [-0.358, 8.024, 8.261], [-5.269, 8.024, 8.261], [-2.169, 1.317, 8.265], [-7.08, 1.317, 8.265], [-2.207, 5.986, 8.265], [-7.118, 5.986, 8.265], [-3.699, 2.331, 8.715], [-8.609, 2.331, 8.715], [-3.737, 7.0, 8.715], [-8.648, 7.0, 8.715], [-1.228, 0.0, 9.537], [-6.138, 0.0, 9.537], [-1.266, 4.668, 9.537], [-6.176, 4.668, 9.537], [-2.97, 3.535, 9.818], [-7.88, 3.535, 9.818], [-3.008, 8.203, 9.818], [-7.918, 8.203, 9.818], [-4.434, 1.134, 9.818], [-9.345, 1.134, 9.818], [-4.473, 5.802, 9.818], [-9.383, 5.802, 9.818], [-1.983, 1.143, 11.186], [-6.902, 1.141, 11.229], [-2.014, 5.793, 11.2], [-6.92, 5.801, 11.242], [-0.518, 3.545, 11.202], [-5.432, 3.535, 11.245], [-0.55, 8.195, 11.19], [-5.452, 8.195, 11.233], [-3.676, -0.001, 11.438], [-8.6, -0.005, 11.438], [-3.72, 4.668, 11.444], [-8.632, 4.666, 11.444], [-1.262, 2.343, 12.287], [-6.175, 2.335, 12.329], [-1.268, 6.988, 12.289], [-6.176, 6.996, 12.33], [-4.633, 1.31, 12.76], [-9.535, 1.328, 12.748], [-4.638, 5.982, 12.786], [-9.54, 5.993, 12.765], [-2.811, 3.349, 12.766], [-7.713, 3.36, 12.785], [-2.817, 8.012, 12.75], [-7.719, 8.03, 12.759], [-0.352, 3.378, 13.938], [-5.25, 3.335, 14.034], [-0.345, 8.065, 13.897], [-5.247, 8.029, 14.013], [-2.179, 1.279, 13.893], [-7.096, 1.317, 14.01], [-2.172, 5.967, 13.94], [-7.094, 6.011, 14.033], [-3.706, 2.295, 14.387], [-8.651, 2.334, 14.395], [-3.693, 7.022, 14.398], [-8.636, 7.063, 14.39], [-1.298, 9.345, 15.014], [-6.206, 9.347, 15.18], [-1.257, 4.678, 15.121], [-6.17, 4.675, 15.207], [-2.832, 3.355, 15.561], [-7.903, 3.494, 15.552], [-2.801, 8.12, 15.529], [-7.89, 8.264, 15.511], [-4.443, 1.088, 15.511], [-9.54, 1.231, 15.525], [-4.437, 5.848, 15.547], [-9.504, 5.988, 15.556], [-8.043, 8.961, 17.628], [-10.322, 10.424, 17.594], [-2.083, 8.286, 17.595], [-4.365, 9.747, 17.625], [-6.604, 11.154, 17.742], [-8.88, 12.658, 17.677], [-11.151, 14.02, 17.85], [-2.784, 11.916, 17.648], [-5.145, 13.284, 17.795], [-7.338, 14.76, 17.795], [-9.626, 6.791, 17.648], [-3.599, 15.384, 17.674], [-5.803, 7.553, 17.741], [-7.719, 7.218, 19.588], [-10.012, 8.608, 19.481], [-1.71, 6.511, 19.556], [-3.938, 7.96, 19.535], [-6.204, 9.354, 19.573], [-8.47, 10.745, 19.535], [-10.699, 12.195, 19.556], [-2.395, 10.097, 19.484], [-4.69, 11.489, 19.587], [-6.995, 12.939, 19.61], [-9.267, 14.39, 19.606], [-3.217, 13.653, 19.606], [-5.491, 15.104, 19.61], [-8.09, 8.994, 21.483], [-10.368, 10.43, 21.483], [-2.041, 8.276, 21.483], [-4.319, 9.712, 21.483], [-6.597, 11.149, 21.483], [-8.875, 12.585, 21.483], [-11.153, 14.022, 21.483], [-2.826, 11.867, 21.483], [-5.104, 13.303, 21.483], [-7.382, 14.74, 21.483], [-9.584, 6.84, 21.483], [-3.61, 15.458, 21.483], [-5.812, 7.558, 21.483], [-7.698, 7.199, 23.377], [-9.976, 8.635, 23.377], [-1.648, 6.48, 23.377], [-3.926, 7.917, 23.377], [-6.205, 9.353, 23.377], [-8.483, 10.79, 23.377], [-10.761, 12.226, 23.377], [-2.433, 10.071, 23.377], [-4.711, 11.508, 23.377], [-6.99, 12.944, 23.377], [-9.268, 14.381, 23.377], [-3.218, 13.662, 23.377], [-5.496, 15.099, 23.377]]}, "structure_relaxed_by_DFT": {"cell_angstrom": [[-0.076, 9.337, 0.0], [-9.821, 0.0, 0.0], [0.0, 0.0, 28.877]], "elements": ["O", "O", "O", "O", "O", "O", "O", "O", "Mg", "Mg", "Mg", "Mg", "W", "W", "W", "W", "O", "O", "O", "O", "O", "O", "O", "O", "O", "O", "O", "O", "O", "O", "O", "O", "W", "W", "W", "W", "Mg", "Mg", "Mg", "Mg", "O", "O", "O", "O", "O", "O", "O", "O", "O", "O", "O", "O", "O", "O", "O", "O", "Mg", "Mg", "Mg", "Mg", "W", "W", "W", "W", "O", "O", "O", "O", "O", "O", "O", "O", "O", "O", "O", "O", "O", "O", "O", "O", "W", "W", "W", "W", "Mg", "Mg", "Mg", "Mg", "O", "O", "O", "O", "O", "O", "O", "O", "Rh", "Rh", "Rh", "Rh", "Rh", "Rh", "Rh", "Rh", "Rh", "Rh", "Rh", "Rh", "Rh", "Rh", "Rh", "Rh", "Rh", "Rh", "Rh", "Rh", "Rh", "Rh", "Rh", "Rh", "Rh", "Rh", "Rh", "Rh", "Rh", "Rh", "Rh", "Rh", "Rh", "Rh", "Rh", "Rh", "Rh", "Rh", "Rh", "Rh", "Rh", "Rh", "Rh", "Rh", "Rh", "Rh", "Rh", "Rh", "Rh", "Rh", "Rh", "Rh"], "positions_angstrom": [[-2.103, 1.219, 5.506], [-7.014, 1.219, 5.506], [-2.141, 5.887, 5.506], [-7.052, 5.887, 5.506], [-0.366, 3.472, 5.5], [-5.276, 3.472, 5.5], [-0.404, 8.141, 5.5], [-5.315, 8.141, 5.5], [-3.67, 0.012, 6.029], [-8.58, 0.012, 6.029], [-3.708, 4.68, 6.029], [-8.618, 4.68, 6.029], [-1.236, 2.351, 6.571], [-6.146, 2.351, 6.571], [-1.274, 7.019, 6.571], [-6.184, 7.019, 6.571], [-4.637, 1.311, 7.076], [-9.547, 1.311, 7.076], [-4.675, 5.98, 7.076], [-9.586, 5.98, 7.076], [-2.75, 3.373, 7.076], [-7.661, 3.373, 7.076], [-2.789, 8.041, 7.076], [-7.699, 8.041, 7.076], [-0.32, 3.356, 8.261], [-5.231, 3.356, 8.261], [-0.358, 8.024, 8.261], [-5.269, 8.024, 8.261], [-2.169, 1.317, 8.265], [-7.08, 1.317, 8.265], [-2.207, 5.986, 8.265], [-7.118, 5.986, 8.265], [-3.699, 2.331, 8.715], [-8.609, 2.331, 8.715], [-3.737, 7.0, 8.715], [-8.648, 7.0, 8.715], [-1.228, 0.0, 9.537], [-6.138, 0.0, 9.537], [-1.266, 4.668, 9.537], [-6.176, 4.668, 9.537], [-2.97, 3.535, 9.818], [-7.88, 3.535, 9.818], [-3.008, 8.203, 9.818], [-7.918, 8.203, 9.818], [-4.434, 1.134, 9.818], [-9.345, 1.134, 9.818], [-4.473, 5.802, 9.818], [-9.383, 5.802, 9.818], [-1.985, 1.144, 11.168], [-6.904, 1.144, 11.208], [-2.015, 5.795, 11.186], [-6.917, 5.8, 11.222], [-0.514, 3.543, 11.184], [-5.434, 3.538, 11.221], [-0.544, 8.194, 11.168], [-5.447, 8.194, 11.208], [-3.676, 0.003, 11.474], [-8.598, -0.003, 11.474], [-3.721, 4.671, 11.475], [-8.63, 4.667, 11.475], [-1.265, 2.346, 12.283], [-6.181, 2.342, 12.322], [-1.263, 6.991, 12.284], [-6.168, 6.995, 12.322], [-4.642, 1.31, 12.738], [-9.546, 1.32, 12.732], [-4.63, 5.982, 12.767], [-9.538, 5.992, 12.741], [-2.81, 3.35, 12.74], [-7.718, 3.36, 12.766], [-2.802, 8.022, 12.732], [-7.706, 8.032, 12.738], [-0.365, 3.369, 13.924], [-5.265, 3.339, 13.999], [-0.341, 8.063, 13.874], [-5.244, 8.034, 13.973], [-2.184, 1.282, 13.875], [-7.102, 1.312, 13.973], [-2.161, 5.976, 13.926], [-7.081, 6.007, 14.0], [-3.719, 2.293, 14.371], [-8.659, 2.323, 14.385], [-3.686, 7.025, 14.387], [-8.627, 7.056, 14.372], [-1.299, 9.342, 14.989], [-6.21, 9.342, 15.139], [-1.261, 4.673, 15.122], [-6.173, 4.673, 15.213], [-2.863, 3.382, 15.515], [-7.919, 3.486, 15.537], [-2.819, 8.149, 15.512], [-7.89, 8.268, 15.489], [-4.455, 1.081, 15.489], [-9.525, 1.198, 15.511], [-4.426, 5.861, 15.537], [-9.482, 5.966, 15.515], [-8.043, 8.95, 17.538], [-10.343, 10.451, 17.531], [-2.07, 8.248, 17.531], [-4.368, 9.749, 17.539], [-6.6, 11.146, 17.693], [-8.872, 12.649, 17.611], [-11.155, 14.018, 17.796], [-2.785, 11.904, 17.588], [-5.14, 13.285, 17.736], [-7.349, 14.752, 17.736], [-9.628, 6.795, 17.588], [-3.616, 15.387, 17.613], [-5.811, 7.553, 17.694], [-7.719, 7.211, 19.526], [-9.999, 8.619, 19.44], [-1.703, 6.512, 19.504], [-3.942, 7.947, 19.485], [-6.206, 9.35, 19.513], [-8.47, 10.752, 19.484], [-10.708, 12.187, 19.503], [-2.414, 10.08, 19.441], [-4.693, 11.49, 19.526], [-6.989, 12.932, 19.544], [-9.273, 14.384, 19.539], [-3.215, 13.652, 19.54], [-5.5, 15.105, 19.545], [-8.091, 8.991, 21.42], [-10.37, 10.427, 21.42], [-2.042, 8.273, 21.42], [-4.32, 9.709, 21.42], [-6.598, 11.146, 21.42], [-8.876, 12.582, 21.42], [-11.154, 14.018, 21.42], [-2.826, 11.864, 21.42], [-5.105, 13.3, 21.42], [-7.383, 14.736, 21.42], [-9.585, 6.836, 21.42], [-3.611, 15.455, 21.42], [-5.813, 7.554, 21.42], [-7.699, 7.196, 23.314], [-9.977, 8.632, 23.314], [-1.649, 6.477, 23.314], [-3.927, 7.914, 23.314], [-6.206, 9.35, 23.314], [-8.484, 10.786, 23.314], [-10.762, 12.223, 23.314], [-2.434, 10.068, 23.314], [-4.712, 11.505, 23.314], [-6.99, 12.941, 23.314], [-9.269, 14.377, 23.314], [-3.219, 13.659, 23.314], [-5.497, 15.096, 23.314]]}, "run_times": ["search of a film's placings with PET-MAD (148 atoms): 121 s on 16 vCPUs (AMD EPYC).", "r²SCAN+rVV10 relaxation of a slab, 5 runs (52 to 148 atoms): 25 to 572 s each on 16 vCPUs (AMD EPYC).", "r²SCAN+rVV10 levels of a slab (148 atoms): 112 s on 16 vCPUs (AMD EPYC)."]}